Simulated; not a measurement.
{"formula": "MoCr3Pd12", "space_group": "P4/mmm", "property": "orbital make-up of the electronic states", "method": {"name": "r²SCAN, with Löwdin's projections of the states", "program": "our DFT code", "known_error": "In our tests on 61 crystals, our DFT code and VASP agreed within 0.05 eV on a centre and 1 point on a share nine times in ten, but another choice of orbitals often changes a share by 10 to 60% of itself, and typically moves a centre by 0.1 eV, or by 0.3 for an early metal's d and 0.7 for a metal's p."}, "notes": ["Our DFT code projects the states on free atoms' orbitals, made orthogonal by Löwdin's method, and our own script averages over energy, so counts and shares are approximate.", "A shell's centre is the mean energy of the middle 80% of its filled states, over all its element's atoms, and its marks are the means around their 10% and 90% points. Its count includes its share of the bonds, so a formally empty shell has one too.", "Energies are from the Fermi level, and states are counted down to −12 eV, or −17 for Mo 4d and Cr 3d. A shell may have gaps between its marks, so its centre is a mean and needn't be a level. Weight in a distant band can pull a mark far out, and the centre too.", "Densities of states are of both spins, and are converged to about 5%, except beside narrow peaks and in dips. Those at the Fermi level are averaged over about 0.1 eV, so beside a steep edge they take in its tail.", "The rest of the states lies in shells that aren't named, such as most elements' outer s, or in no orbital, as between the atoms. Most metals' empty p shells aren't projected on, so their neighbours' counts and shares take in part of that weight.", "The remaining notes are on the crystal's structure and ground state.", "r²SCAN puts the magnetic metals Cr, Fe and Co too low in energy beside many of their compounds, so one that has been made can seem unstable, most of all where that element is among its competing phases.", "r²SCAN can give a metal moments that are too large, or that the real one lacks, and can choose the wrong order."], "structure": {"cell": {"a": 3.895, "c": 15.644}, "sites": [["Mo", "1a", 0, 0, 0], ["Cr", "1b", 0, 0, 0.5], ["Cr", "2g", 0, 0, 0.2534], ["Pd", "1c", 0.5, 0.5, 0], ["Pd", "1d", 0.5, 0.5, 0.5], ["Pd", "2h", 0.5, 0.5, 0.2492], ["Pd", "4i", 0, 0.5, 0.1222], ["Pd", "4i", 0, 0.5, 0.3755]], "relaxed_in": "r²SCAN", "starting_structure": "a calculated one from the Alexandria database"}, "values": {"filled_shells": {"Mo 4d": {"electrons_per_atom": 5.0, "centre_eV": -3.1, "lower_mark_eV": -5.5, "upper_mark_eV": -0.4}, "Cr 3d": {"electrons_per_atom": 4.8, "centre_eV": -1.8, "lower_mark_eV": -4.3, "upper_mark_eV": -0.3}, "Pd 4d": {"electrons_per_atom": 9.3, "centre_eV": -2.97, "lower_mark_eV": -4.9, "upper_mark_eV": -0.9}}, "states_at_the_fermi_level_per_eV_per_atom": 0.95, "mean_states_per_eV_per_atom_in_ranges_from_the_fermi_level": {"−1.5 to 0 eV": 1.25, "−0.3 to 0 eV": 1.24, "0 to 0.3 eV": 0.75, "0 to 1.5 eV": 0.58}, "shares_at_the_fermi_level_percent": {"Pd 4d": 57, "Cr 3d": 24, "Mo 4d": 10, "the rest": 9}, "states_at_the_fermi_level_per_eV_per_atom_of_its_element": {"Mo 4d": 1.5, "Cr 3d": 1.23, "Pd 4d": 0.72}}, "ground_state": {"method": "r²SCAN", "program": "our DFT code", "energy_above_hull_meV_per_atom": 15, "magnetic_order": "antiferromagnetic"}, "notes_on_the_results": {"notes": ["Within 1.5 eV of the Fermi level the density of states, per eV and atom and averaged over about 0.1 eV, is highest (1.45) at the lower end of that range. Within 1.5 eV of the Fermi level it is lowest (0.34) at +1.25 eV."]}, "run_times": {"this_property": ["Our DFT code, r²SCAN single point with density of states (32 atoms, 147 k-points, 720-point k-mesh for the density of states, spin-polarised): 4.6 min on 16 vCPUs (AMD EPYC)."]}}